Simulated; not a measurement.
{"formula": "TaPdPtCu", "space_group": "I-4m2", "property": "Bader charges", "method": {"name": "r²SCAN, with Bader's analysis of the density", "program": "our DFT code", "known_error": "In our tests on over 100 crystals, our DFT code's and VASP's mean charges of an element differed by 0.01 e in the median, and by about 0.3 e at most, in perchlorates, where our DFT code's match a calculation with all the electrons."}, "notes": ["A Bader charge is not an oxidation state: in a salt it's usually smaller, and in an alloy it also counts how the atoms share the space.", "Our own script averages the atoms' charges, and gives any maximum of the density on a bond between two like atoms of a non-metal or metalloid to those atoms.", "Electrons between the atoms, as in an electride, count as an atom's unless the density has a maximum there.", "The values leave out spin–orbit coupling."], "values": {"mean_charges_e": {"Ta": 1.6, "Pd": -0.52, "Pt": -1.06, "Cu": -0.02}, "mean_basin_volumes_Å3": {"Ta": 12.7, "Pd": 15.6, "Pt": 18.7, "Cu": 11.5}}, "structure": {"cell": {"a": 3.899, "c": 7.704}, "sites": [["Ta", "2a", 0, 0, 0], ["Pd", "2c", 0, 0.5, 0.25], ["Pt", "2d", 0, 0.5, 0.75], ["Cu", "2b", 0, 0, 0.5]], "relaxed_in": "r²SCAN", "starting_structure": "a calculated one from the Alexandria database"}, "ground_state": {"method": "r²SCAN", "program": "our DFT code", "energy_above_hull_meV_per_atom": 16, "magnetic_order": "none"}, "run_times": {"this_property": ["Our DFT code, r²SCAN single point with Bader charges (4 atoms, 3,456 k-points): 40 s on 4 vCPUs (AMD EPYC)."]}}